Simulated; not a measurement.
{"formula": "Fe3B4", "space_group": "Immm", "property": "Bader charges", "method": {"name": "r²SCAN, with Bader's analysis of the density", "program": "our DFT code", "known_error": "In our tests on over 100 crystals, our DFT code's and VASP's mean charges of an element differed by 0.01 e in the median, and by about 0.3 e at most, in perchlorates, where our DFT code's match a calculation with all the electrons."}, "notes": ["Sites are numbered by element in the order of the structure's list, and are given only where an element's atoms differ by 0.05 e or more.", "A Bader charge is not an oxidation state: in a salt it's usually smaller, and in an alloy it also counts how the atoms share the space.", "Our own script averages the atoms' charges, and gives any maximum of the density on a bond between two like atoms of a non-metal or metalloid to those atoms.", "Electrons between the atoms, as in an electride, count as an atom's unless the density has a maximum there.", "The remaining notes are on the crystal's structure and ground state.", "r²SCAN puts the magnetic metals Cr, Fe and Co too low in energy beside many of their compounds, so one that has been made can seem unstable, most of all where that element is among its competing phases.", "r²SCAN can give a metal moments that are too large, or that the real one lacks, and can choose the wrong order."], "values": {"mean_charges_e": {"Fe": 0.58, "B": -0.44}, "charges_of_unlike_sites_e": {"Fe1": 0.76, "Fe2": 0.49}, "mean_basin_volumes_Å3": {"Fe": 8.6, "B": 7.1}}, "structure": {"cell": {"a": 2.909, "b": 2.94, "c": 12.666}, "sites": [["Fe", "2a", 0, 0, 0], ["Fe", "4j", 0.5, 0, 0.316], ["B", "4i", 0, 0, 0.4323], ["B", "4j", 0.5, 0, 0.147]], "relaxed_in": "r²SCAN", "starting_structure": "a calculated one from the Alexandria database"}, "ground_state": {"method": "r²SCAN", "program": "our DFT code", "energy_above_hull_meV_per_atom": 72, "magnetic_order": "antiferromagnetic"}, "run_times": {"this_property": ["Our DFT code, r²SCAN single point with Bader charges (14 atoms, 800 k-points, spin-polarised): 34 s on 16 vCPUs (AMD EPYC)."]}}